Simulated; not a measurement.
{"formula": "La2AgPtO6", "space_group": "C2/m", "property": "infrared spectrum", "method": {"name": "r²SCAN, from the harmonic vibrations at Γ and the Born charges, with those charges from Berry phases, and with the electronic permittivity in HSE06", "program": "dft", "known_error": "In our tests of r²SCAN on 200 measured infrared and Raman lines of 41 crystals, half of the frequencies were within 1.6% and nine in ten within 7%, soft ones worst, but no intensity was compared with a measurement; none of those tests was on a magnet."}, "notes": ["In our tests HSE06's electronic permittivity was 5% below the measured one in MnO, and 7 to 25% below PBEsol+U's in four oxides.", "By symmetry, the optical modes are 7Ag + 5Bg, seen in Raman spectra alone; and 6Au + 9Bu, seen in infrared spectra alone.", "Only a few kinds of bond are examined in naming a mode's motion, so it may also stretch others.", "The magnetic order has less symmetry than the atoms, and the modes are averaged over its domains, so any splitting that it causes is left out.", "The lines are at their harmonic, transverse frequencies. Stability away from Γ wasn't calculated. Intensities are areas, averaged over directions and for a mole of the formula as it's written. A relative one has the largest as 100, and is null where symmetry forbids the line. Brackets give the direction of the field that is absorbed. Only the main shares of the kinetic energy are given.", "The values leave out spin–orbit coupling.", "The remaining notes are on the crystal's structure and ground state.", "r²SCAN can choose the wrong magnetic order, or give one to a crystal that really has none."], "caution": "The crystal's structure or ground state is in some doubt; see the notes after the results.", "values": {"infrared_active_lines": 15, "strongest_line_cm-1": 491, "its_intensity_km_per_mol": 1110, "total_intensity_km_per_mol": 6709, "highest_polar_longitudinal_frequency_cm-1": 642, "lines": [{"frequency_cm-1": 81, "symmetry": "Au (∥ b)", "relative_intensity": 32, "raman_active": false, "kinetic_energy": "La 51%, Pt 21%, O 20%"}, {"frequency_cm-1": 100, "symmetry": "Bg", "relative_intensity": null, "raman_active": true, "kinetic_energy": "La 73%, O 27%"}, {"frequency_cm-1": 107, "symmetry": "Bu (⊥ b)", "relative_intensity": 0, "raman_active": false, "kinetic_energy": "Ag 83%"}, {"frequency_cm-1": 119, "symmetry": "Ag", "relative_intensity": null, "raman_active": true, "kinetic_energy": "La 99%"}, {"frequency_cm-1": 142, "symmetry": "Bu (⊥ b)", "relative_intensity": 14, "raman_active": false, "kinetic_energy": "La 46%, Pt 25%, Ag 24%"}, {"frequency_cm-1": 151, "symmetry": "Bu (⊥ b)", "relative_intensity": 32, "raman_active": false, "kinetic_energy": "Pt 46%, La 45%"}, {"frequency_cm-1": 164, "symmetry": "Au (∥ b)", "relative_intensity": 18, "raman_active": false, "kinetic_energy": "Ag 69%, O 21%"}, {"frequency_cm-1": 169, "symmetry": "Ag", "relative_intensity": null, "raman_active": true, "kinetic_energy": "La 99%"}, {"frequency_cm-1": 183, "symmetry": "Bg", "relative_intensity": null, "raman_active": true, "kinetic_energy": "O 100%"}, {"frequency_cm-1": 202, "symmetry": "Bu (⊥ b)", "relative_intensity": 30, "raman_active": false, "kinetic_energy": "Ag 55%, Pt 28%"}, {"frequency_cm-1": 213, "symmetry": "Bg", "relative_intensity": null, "raman_active": true, "kinetic_energy": "O 73%, La 27%"}, {"frequency_cm-1": 237, "symmetry": "Au (∥ b)", "relative_intensity": 0, "raman_active": false, "kinetic_energy": "O 70%, Pt 23%"}, {"frequency_cm-1": 277, "symmetry": "Au (∥ b)", "relative_intensity": 29, "raman_active": false, "kinetic_energy": "O 91%"}, {"frequency_cm-1": 290, "symmetry": "Ag", "relative_intensity": null, "raman_active": true, "kinetic_energy": "O 100%"}, {"frequency_cm-1": 336, "symmetry": "Bg", "relative_intensity": null, "raman_active": true, "kinetic_energy": "O 100%"}, {"frequency_cm-1": 345, "symmetry": "Ag", "relative_intensity": null, "raman_active": true, "kinetic_energy": "O 99%"}, {"frequency_cm-1": 347, "symmetry": "Bu (⊥ b)", "relative_intensity": 73, "raman_active": false, "kinetic_energy": "O 89%"}, {"frequency_cm-1": 392, "symmetry": "Au (∥ b)", "relative_intensity": 21, "raman_active": false, "kinetic_energy": "O 94%"}, {"frequency_cm-1": 396, "symmetry": "Ag", "relative_intensity": null, "raman_active": true, "kinetic_energy": "O 99%"}, {"frequency_cm-1": 411, "symmetry": "Bu (⊥ b)", "relative_intensity": 53, "raman_active": false, "kinetic_energy": "O 92%"}, {"frequency_cm-1": 425, "symmetry": "Bu (⊥ b)", "relative_intensity": 62, "raman_active": false, "kinetic_energy": "O 84%"}, {"frequency_cm-1": 491, "symmetry": "Bu (⊥ b)", "relative_intensity": 100, "raman_active": false, "kinetic_energy": "O 91%", "motion": "stretches Pt–O"}, {"frequency_cm-1": 561, "symmetry": "Ag", "relative_intensity": null, "raman_active": true, "kinetic_energy": "O 100%", "motion": "stretches Pt–O"}, {"frequency_cm-1": 562, "symmetry": "Au (∥ b)", "relative_intensity": 66, "raman_active": false, "kinetic_energy": "O 91%", "motion": "stretches Pt–O"}, {"frequency_cm-1": 571, "symmetry": "Bg", "relative_intensity": null, "raman_active": true, "kinetic_energy": "O 100%", "motion": "stretches Pt–O"}, {"frequency_cm-1": 593, "symmetry": "Bu (⊥ b)", "relative_intensity": 74, "raman_active": false, "kinetic_energy": "O 93%", "motion": "stretches Pt–O"}, {"frequency_cm-1": 598, "symmetry": "Ag", "relative_intensity": null, "raman_active": true, "kinetic_energy": "O 100%", "motion": "stretches Pt–O"}]}, "structure": {"cell": {"a": 10.309, "b": 5.497, "c": 5.643, "beta": 119.99}, "sites": [["Ag", "2a", 0, 0, 0], ["La", "4i", 0.2448, 0, 0.7295], ["Pt", "2d", 0, 0.5, 0.5], ["O", "4i", 0.2874, 0, 0.1777], ["O", "8j", 0.0764, 0.255, 0.3354]], "relaxed_in": "r²SCAN", "starting_structure": "a calculated one from the Alexandria database"}, "ground_state": {"method": "r²SCAN", "program": "dft", "energy_above_hull_meV_per_atom": 54, "magnetic_order": "antiferromagnetic"}, "notes_on_the_results": {"notes": ["The Born charges, as means over directions and each element's atoms, are 2.39 for Ag, 4.28 for La, 1.52 for Pt and −2.08 for O. A line's dipole needn't follow from the mean Born charges, since their principal values run from 1.31 to 3.42 for Ag, from −0.18 to 4.19 for Pt and from −3.36 to −1.19 for O.", "The remaining notes are on the crystal's structure and ground state.", "Without a U, the gap in r²SCAN of a compound with moments on an open d shell can be several times too narrow."]}, "run_times": {"this_property": ["r²SCAN finite-difference Γ-point phonons with their ground state (20 atoms, 144 k-points, spin-polarised): 47 min on 16 vCPUs (Intel Xeon).", "r²SCAN single point with Berry-phase polarisation, 31 runs (20 atoms, 210 k-points, spin-polarised): 52 s to 3.9 min each on 16 vCPUs, summing to 50 min.", "HSE06 single point (20 atoms, 32 k-points, spin-polarised): 77 s on 16 vCPUs (Intel Xeon).", "HSE06 DFPT permittivity and Born charges with their ground state (20 atoms, 32 k-points, further k-points of its own for the field's response, spin-polarised): 16 min on 32 vCPUs (Intel Xeon).", "Together these used 35 vCPU-hours."]}}